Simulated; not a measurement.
{"material": "Pm-3m Pd₃Sn(111) on P6₃/mmc Ti(0001)", "family": "joints between two conductors", "design": {"substrate": "Ti", "film": "Pd3Sn", "fit": 1}, "method": "One abrupt interface between two stoichiometric slabs in vacuum, at 0 K, with the film strained to the substrate. Indices are on the axes of each space group's standard setting. Each crystal was relaxed beforehand in r²SCAN+rVV10 in VASP. The learned potential PET-MAD ranked its faces and endings, and with D3 chose the arrangement, and but for magnetic metals and some other magnets set the film's thinning and inner displacements and each slab's far face, which DFT holds as they are. r²SCAN+rVV10 in our DFT code (PAW, 480 eV, dipole correction) relaxed up to 6 Å on each side of the interface, and the same atoms of each slab alone, for up to three pairs of endings. The values are those of the pair with the highest work of separation less the cost of its two cuts, which is the potential's less what the bare slabs gain in DFT.", "check_against_measurements": {"summary": "The works were compared with published values for 30 pairs. The 6 pairs of solid elements, whose values rest on estimated surface energies, were 0.27 J/m² off (root mean square), but the 24 of a metal on a carbide, nitride or boride, mostly measured as liquid drops and then raised by 28% (the median by which the solid metals' calculated surface energies exceed their liquids' measured surface tensions), were 1.3 J/m² too high on average, and their differences hardly beat predicting none (1.15 against 1.26 J/m²). The work functions of 41 faces, nearly all of elements, were 0.31 eV off, and 0.11 eV too low on average. Works between other compounds, and the distance, are unchecked. About a fifth of the library was added after this comparison: most of its magnets, ordered alloys and semimetals, every crystal of over 24 atoms, and those with Pr, Nd or a noble gas.", "properties": {"work of separation": {"bar": "missed, with an error in a change of 1.18 J/m², against a bar of 0.45 and 1.44 for predicting no change", "least_change_taken_as_resolved": "1.45 J/m²"}, "contact potential": {"bar": "missed, with an error in a change of 0.41 eV, against a bar of 0.30 and 0.82 for predicting no change", "least_change_taken_as_resolved": "0.45 eV"}}}, "warnings": ["Nothing tests how far the two crystals would react in time, or whether this interface could be grown. Other faces, endings or oxygen contents can give very different values."], "substrate": {"formula": "Ti", "space_group": "P6_3/mmc", "lattice_lengths_A": [2.93, 2.93, 4.638], "face": "(0001)", "cells_in_the_ending": 1, "outer_planes_before_relaxing": "Ti, Ti at 2.3 Å", "bare_work_function_eV": 4.68}, "film": {"formula": "Pd3Sn", "space_group": "Pm-3m", "lattice_lengths_A": [3.993, 3.993, 3.993], "face": "(111)", "cells_in_the_ending": 1, "outer_planes_before_relaxing": "Pd₃Sn, Pd₃Sn at 2.3 Å", "on_the_relaxed_bare_face": "each element's outermost atom lies at a depth of 0.0 Å for Sn and 0.0 Å for Pd", "note": "The lattice lengths are the unstrained crystal's, and the bare levels the strained film's.", "bare_work_function_eV": 4.64}, "fit": "1 cell of Pd₃Sn(111) on 4 of Ti(0001), with [01-1] along [11-20], in 29.7 Å² and 40 atoms; the film is strained by +3.8% and +3.8% in the plane and −3.1% along its normal", "values": {"work_of_separation_J_per_m2": 4.46, "shortest_distance_across_A": 2.68, "contact_potential_eV": -0.03}, "standard_errors": {}, "definitions": {"work_of_separation_J_per_m2": "The energy to part the interface into two relaxed slabs, with the film still strained.", "shortest_distance_across_A": "The shortest distance between an atom of the substrate and one of the film.", "contact_potential_eV": "The film's work function less the substrate's, on the bare faces that join."}, "search": ["the learned potential PET-MAD, with D3's dispersion, relaxed 32 placings, and has a work of separation of 4.73 J/m² for this one", "Ti ends, before relaxing and in one cell of its face, in Ti, Ti at 2.3 Å", "Pd₃Sn ends, before relaxing and in one cell of its face, in Pd₃Sn, Pd₃Sn at 2.3 Å"], "other_endings": [], "bonding": "shortest distance across 2.68 Å (Pd–Ti, the film's atom first); contacts within 1.17 times their covalent radii and 0.7 Å of both atoms' shortest: Pd–Ti 30.3 per nm² at 2.68–2.73 Å, Sn–Ti 10.1 per nm² at 2.92–2.93 Å", "structure": {"cell_A": [[5.86, 0.0, 0.0], [-2.93, 5.075, 0.0], [0.0, 0.0, 33.6]], "symbols": "Ti Ti Ti Ti Ti Ti Ti Ti Ti Ti Ti Ti Ti Ti Ti Ti Ti Ti Ti Ti Pd Pd Pd Sn Pd Pd Pd Sn Pd Pd Pd Sn Pd Pd Pd Sn Pd Pd Pd Sn", "substrate_atoms": 20, "positions_from_the_learned_potential_A": [[1.46, 0.85, 6.67], [0.0, 1.69, 8.84], [1.46, 0.85, 11.2], [0.01, 1.69, 13.51], [1.47, 0.84, 15.78], [-0.01, 3.38, 6.67], [-1.46, 4.23, 8.84], [-0.0, 3.38, 11.2], [-1.47, 4.22, 13.55], [0.0, 3.38, 15.78], [4.39, 0.85, 6.67], [2.93, 1.69, 8.84], [4.39, 0.85, 11.2], [2.94, 1.7, 13.55], [4.4, 0.84, 15.78], [2.92, 3.38, 6.67], [1.46, 4.23, 8.84], [2.93, 3.38, 11.2], [1.48, 4.22, 13.55], [2.93, 3.38, 15.85], [2.93, 1.67, 26.88], [-1.45, 4.22, 26.87], [1.46, 4.22, 26.88], [0.0, 1.67, 26.93], [2.93, 5.06, 24.7], [1.46, 2.52, 24.7], [4.4, 2.52, 24.7], [0.01, 5.06, 24.72], [0.01, 3.37, 22.49], [4.4, 0.83, 22.49], [1.47, 0.83, 22.49], [2.94, 3.37, 22.49], [2.93, 1.7, 20.26], [-1.48, 4.21, 20.26], [1.48, 4.2, 20.26], [0.0, 1.68, 20.28], [2.94, 5.06, 17.93], [1.47, 2.53, 17.93], [4.39, 2.53, 17.93], [0.0, 5.06, 18.16]], "relaxed_positions_A": [[1.46, 0.85, 6.67], [0.0, 1.69, 8.84], [1.46, 0.85, 11.2], [-0.0, 1.69, 13.54], [1.47, 0.84, 15.76], [-0.01, 3.38, 6.67], [-1.46, 4.23, 8.84], [0.0, 3.38, 11.2], [-1.47, 4.23, 13.55], [-0.0, 3.39, 15.76], [4.39, 0.85, 6.67], [2.93, 1.69, 8.84], [4.39, 0.85, 11.2], [2.93, 1.69, 13.55], [4.39, 0.84, 15.76], [2.92, 3.38, 6.67], [1.46, 4.23, 8.84], [2.93, 3.38, 11.2], [1.47, 4.23, 13.55], [2.93, 3.38, 15.79], [2.93, 1.68, 26.87], [-1.45, 4.23, 26.87], [1.46, 4.23, 26.88], [-0.01, 1.68, 26.92], [2.92, 5.07, 24.69], [1.45, 2.52, 24.7], [4.4, 2.53, 24.69], [0.0, 5.07, 24.71], [-0.0, 3.38, 22.48], [4.39, 0.84, 22.48], [1.46, 0.84, 22.48], [2.93, 3.38, 22.48], [2.93, 1.7, 20.25], [-1.48, 4.21, 20.25], [1.48, 4.21, 20.25], [-0.0, 1.69, 20.26], [2.93, 5.04, 17.89], [1.49, 2.54, 17.89], [4.37, 2.54, 17.89], [0.01, 5.07, 18.16]], "largest_force_eV_per_A": 0.021}, "run_times": ["structure search with the learned potential PET-MAD and D3 (40 atoms): 94 s on 16 vCPUs (AMD EPYC).", "r²SCAN+rVV10 relaxation of a slab in our DFT code, 3 runs (20 to 40 atoms): 32 to 204 s each on 16 vCPUs (AMD EPYC, Intel Xeon).", "r²SCAN+rVV10 single point of a slab in our DFT code, 3 runs (20 to 40 atoms): 18 to 131 s each on 16 vCPUs (AMD EPYC, Intel Xeon)."]}